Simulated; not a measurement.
{"formula": "BaZnCl4", "space_group": "Pnna", "property": "lattice thermal conductivity", "of": {"temperature_K": 300}, "method": {"name": "the phonons' Boltzmann equation with three-phonon, four-phonon and isotope scattering, and wave-like tunnelling between branches, on forces from r²SCAN+rVV10", "program": "The DFT code, phono3py 4.13 and FourPhonon 1.3, with our own scripts for the force constants", "known_error": "In our test of r²SCAN near 300 K on 7 crystals with such strongly damped phonons, it was typically a factor of 1.4 from the measured value, and mostly too low."}, "notes": ["The crystal is taken as perfectly ordered, and any mixing of its elements on one kind of site, as in a solid solution, would usually lower the conductivity, and greatly if their masses differ widely.", "The conductivity is a mean over directions, for the perfect lattice as it is at 0 K, whether or not that survives to this temperature.", "The force constants were fitted to the forces in 58 randomly displaced supercells, with Born charges found by perturbation theory with r²SCAN.", "The strongest bonds set the cubic forces' share, which says little of a loosely held atom.", "The carriers' medians are weighted by the heat that each mode carries, and that of the free path needn't be the product of the other two. These medians follow whichever modes still carry the heat, so more scattering can raise them.", "Branches are counted from the lowest at each wavevector.", "The phonons' mesh has 245 wavevectors, and a listed mode's share of the heat is that of all its equivalent wavevectors together. The modes nearest Γ also stand for the longer waves that the mesh misses, so their shares, and those of the lowest frequencies, depend on the mesh. The four-phonon rates are sampled at random, so the lifetime and share of a mode that is scattered mostly that way can be far off.", "Tunnelling between branches is in the conductivity, and is left out of the shares of the heat and of the medians.", "An element's sites are numbered in the order in which the structure lists them.", "Wavevectors q are in the reciprocal axes of the conventional cell.", "The remaining notes are on the crystal's structure and ground state.", "The gap of a halide in r²SCAN+rVV10 is typically 25 to 35% too narrow, by our tests."], "caution": "Some of these results are doubtful; see the notes after them.", "values": {"conductivity_W_per_m_K": 0.61, "conductivity_by_axis_W_per_m_K": {"a": 0.72, "b": 0.63, "c": 0.48}, "isotopically_pure_conductivity_W_per_m_K": 0.62, "conductivity_in_100_nm_grains_W_per_m_K": 0.54, "conductivity_by_axis_within_one_100_nm_grain_W_per_m_K": {"a": 0.64, "b": 0.56, "c": 0.43}, "frequency_below_which_heat_is_carried_in_100_nm_grains_cm-1": {"50%": 30, "90%": 103}, "percent_of_heat_by_the_lowest_three_branches_in_100_nm_grains": 54, "lattice_thermal_diffusivity_mm2_per_s": 0.43, "isochoric_heat_capacity_MJ_per_m3_K": 1.41, "heat_carriers": {"median_free_path_nm": 8.5, "median_speed_km_per_s": 1.6, "median_lifetime_ps": 5.1, "percent_of_heat_capacity_that_carries_half_the_heat": 0.72}, "frequency_below_which_heat_is_carried_cm-1": {"50%": 27, "90%": 94}, "percent_of_heat_by_frequency_cm-1": {"0 to 20": 32, "20 to 40": 37, "40 to 60": 11, "60 to 80": 7, "80 to 100": 3, "100 to 120": 3, "120 to 140": 2, "over 140": 4}, "percent_of_heat_by_branch": {"1": 20, "2": 22, "3": 16, "4": 7, "5": 5, "6": 2, "7 to 72": 28}, "modes_that_carry_the_most_heat": [{"branch": 3, "at": "q = (0, 1/5, 0)", "equivalent_wavevectors": 2, "frequency_cm-1": 22, "speed_km_per_s": 3.1, "lifetime_ps": 18, "percent_of_heat": 4.4}, {"branch": 4, "at": "q = (1/7, 0, 0)", "equivalent_wavevectors": 2, "frequency_cm-1": 26, "speed_km_per_s": 3.7, "lifetime_ps": 13, "percent_of_heat": 4.4}, {"branch": 2, "at": "q = (1/7, 0, 1/7)", "equivalent_wavevectors": 4, "frequency_cm-1": 16, "speed_km_per_s": 1.9, "lifetime_ps": 20, "percent_of_heat": 2.7}, {"branch": 1, "at": "q = (0, 1/5, 1/7)", "equivalent_wavevectors": 4, "frequency_cm-1": 16, "speed_km_per_s": 2.0, "lifetime_ps": 18, "percent_of_heat": 2.7}, {"branch": 2, "at": "q = (1/7, 1/5, 1/7)", "equivalent_wavevectors": 8, "frequency_cm-1": 20, "speed_km_per_s": 1.9, "lifetime_ps": 10.0, "percent_of_heat": 2.6}, {"branch": 2, "at": "q = (1/7, 0, 0)", "equivalent_wavevectors": 2, "frequency_cm-1": 14, "speed_km_per_s": 2.1, "lifetime_ps": 24, "percent_of_heat": 2.6}, {"branch": 3, "at": "q = (0, 0, 1/7)", "equivalent_wavevectors": 2, "frequency_cm-1": 18, "speed_km_per_s": 3.5, "lifetime_ps": 13, "percent_of_heat": 2.6}, {"branch": 2, "at": "q = (1/7, 1/5, 0)", "equivalent_wavevectors": 4, "frequency_cm-1": 17, "speed_km_per_s": 1.7, "lifetime_ps": 21, "percent_of_heat": 2.5}], "heat_capacity_weighted_anharmonic_linewidth_percent_of_frequency": 5.7, "cubic_forces_at_classical_thermal_displacements_percent_of_harmonic": 25, "four_phonon_percent_of_heat_carrying_phonons_scattering": 26, "tunnelling_percent_of_conductivity": 32}, "structure": {"cell": {"a": 7.237, "b": 9.762, "c": 9.485}, "sites": [["Ba", "4d", 0.1796, 0.25, 0.25], ["Zn", "4c", 0.25, 0, 0.6786], ["Cl", "8e", 0.0033, 0.5397, 0.314], ["Cl", "8e", 0.163, 0.685, 0.9486]], "relaxed_in": "r²SCAN+rVV10", "starting_structure": "a calculated one from the Materials Project"}, "ground_state": {"method": "r²SCAN+rVV10", "program": "dft", "energy_above_hull_meV_per_atom": 0, "magnetic_order": "none"}, "notes_on_the_results": {"notes": ["The conductivity would be 29% higher without four-phonon scattering, and unchanged in the relaxation-time approximation.", "Our own correction for the longest sound waves, which phono3py's mesh samples poorly, gives 11% of the conductivity.", "The grains' walls are taken to scatter every phonon. The conductivity in grains includes 0.20 W/(m K) of tunnelling, which was calculated again with the walls' scattering added to the modes' widths. The values by axis within one grain include tunnelling.", "Tunnelling isn't calculated again for the mean values without four-phonon scattering and with one isotope of each element, but is held at 0.20 W/(m K).", "By the fitted force constants, the lowest optical mode at Γ is 19 cm⁻¹, with 54% of its kinetic energy on Ba, 33% on Cl (20% on Cl1 and 13% on Cl2) and 14% on Zn; and the lowest mode of the waves that double the cell, at q = (0, 0, 1/2), is 16 cm⁻¹, moving the atoms mostly along b, with 47% of its kinetic energy on Cl (29% on Cl2 and 18% on Cl1), 35% on Ba and 19% on Zn. Under 40 cm⁻¹ the fit can be off by tens of cm⁻¹, and can hide a weak instability. A mode can be low because its atoms are heavy, so these shares needn't show which atom is held most loosely.", "At 300 K its phonons are strongly damped. Heat then also shifts their frequencies, which is left out, and can change the value by a third or more.", "A separate calculation of its harmonic spectrum, by frozen waves, found no imaginary mode at its own wavevectors."]}, "run_times": {"this_property": ["Drawing of randomly displaced supercells: 2 s on 4 vCPUs (AMD EPYC).", "r²SCAN+rVV10 single point, 60 runs: from 9 s (96 atoms, 1 k-point) to 37 s (120 atoms, 4 k-points) on 16 vCPUs (AMD EPYC), summing to 15 min.", "r²SCAN+rVV10 single point, 2 runs (72 atoms, 1 k-point): 20 to 21 s each on 4 vCPUs (AMD EPYC).", "r²SCAN DFPT permittivity and Born charges with their ground state (24 atoms, 16 k-points, further k-points of its own for the field's response): 25 s on 16 vCPUs (AMD EPYC).", "phono3py and FourPhonon, phonon Boltzmann transport with three-phonon scattering and randomly sampled four-phonon processes, after a fit of force constants to given forces (24 atoms, 245 three-phonon q-points): 4.7 min on 16 vCPUs (Intel Xeon).", "Together these used 5.5 vCPU-hours."]}}